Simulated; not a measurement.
{"formula": "Hf5AuSb3", "space_group": "P6_3/mcm", "property": "relaxed structure and formation energy", "method": {"name": "r²SCAN", "program": "our DFT code", "known_error": "On compounds other than oxides and halides in our tests, it missed measured formation enthalpies by 0.06 eV per atom and volumes by 1.6% on average. Its competing phases and elements may have used any of our builds. Put on one zero, their energies agreed within 0.13 meV per atom in nine of ten, but about one magnetic run in fifty ended in another state."}, "notes": ["A learned potential took the relaxation's first steps, and DFT finished it. No distortion of lower symmetry was looked for, except any that an order of spins or orbitals brings, so the crystal may be unstable against one.", "The values with spin–orbit coupling rest on a further run, with no atom moved. All the others leave it out. In our tests on six compounds, our DFT code and VASP differed by 0.01 eV per atom on average in the coupling's effect on the formation energy.", "The hull is built from a list of measured and predicted phases of these elements, in the same method. Most of those were relaxed by a learned potential and then loosely by DFT, which in a few left the potential's cell as it was.", "In our tests the cohesive energies of 22 transition metals missed by 0.4 eV per atom on average, and a compound carries its elements' errors in proportion.", "The states at the Fermi level are averaged over about 0.1 eV.", "A label such as Hf1 counts that element's sites, in the structure's order.", "The formation energy is relative to hcp Hf, fcc Au and rhombohedral Sb.", "Our list of phases has no other structure of this formula, so none was compared."], "structure": {"cell": {"a": 8.646, "c": 5.798}, "sites": [["Hf", "4d", "1/3", "2/3", 0], ["Hf", "6g", 0.277, 0, 0.25], ["Au", "2b", 0, 0, 0], ["Sb", "6g", 0.6167, 0, 0.25]], "relaxed_in": "r²SCAN", "before_relaxation": {"source": "a guess, made by putting other elements into another crystal's structure, and relaxing or resizing it with learned potentials", "space_group": "P6_3/mcm", "cell": {"a": 8.651, "c": 5.774}, "sites": [["Hf", "4d", "1/3", "2/3", 0], ["Hf", "6g", 0.2793, 0, 0.25], ["Au", "2b", 0, 0, 0], ["Sb", "6g", 0.617, 0, 0.25]]}}, "values": {"formation_energy_eV_per_atom": -0.589, "energy_above_hull_meV_per_atom": 0, "cohesive_energy_eV_per_atom": 5.35, "band_gap_eV": 0.0, "states_at_fermi_level_per_eV_per_atom": 0.37, "unenhanced_sommerfeld_coefficient_mJ_per_K2_per_mol_of_atoms": 0.88, "density_g_per_cm3": 12.87, "volume_Å3_per_atom": 20.85, "magnetic_order": "none", "formation_energy_with_spin_orbit_eV_per_atom": -0.6, "band_gap_with_spin_orbit_eV": 0.0, "states_at_fermi_level_with_spin_orbit_per_eV_per_atom": 0.37, "dimensions_of_bonding": 3, "is_polar": false, "nearest_neighbours_Å": {"Hf–Au": 2.8, "Hf–Hf": 2.9, "Hf–Sb": 2.94}, "neighbours": {"Hf1": "8 Hf (2 at 2.90 and 6 at 3.47 Å) and 6 Sb at 3.06 Å", "Hf2": "2 Au at 2.80 Å, 5 Sb (1 at 2.94, 2 at 2.96 and 2 at 3.04 Å) and 8 Hf (4 at 3.47 and 4 at 3.76 Å)", "Au": "6 Hf at 2.80 Å and 2 Au at 2.90 Å", "Sb": "9 Hf at 2.94 to 3.06 Å"}, "shortest_distances_of_other_pairs_Å": {"Sb–Sb": 3.53, "Au–Sb": 3.62}, "lowest_mixture_of_other_formulas": [{"formula": "Hf10AuSb5", "space_group": "I422", "share_of_atoms": 0.444, "formation_energy_eV_per_atom": -0.562, "structure_is_by_analogy": true}, {"formula": "HfSb", "space_group": "Cmcm", "share_of_atoms": 0.389, "formation_energy_eV_per_atom": -0.624, "structure_is_from": "the Materials Project"}, {"formula": "HfAu", "space_group": "P4/nmm", "share_of_atoms": 0.167, "formation_energy_eV_per_atom": -0.584, "structure_is_from": "the Materials Project"}], "energy_above_that_mixture_meV_per_atom": 0}, "notes_on_the_results": {"notes": ["The relaxed crystal is itself among the listed phases, one built by analogy with a form of Hf₅CuSb₃.", "No lower state came from starting with parallel spins."]}, "run_times": {"relaxation_and_ground_state": ["The learned potential PET-MAD, first guess at the structure, which DFT may not use (18 atoms): 14 s on 4 vCPUs (AMD EPYC).", "Our DFT code, r²SCAN single point, 4 runs (18 atoms): from 18 s (96 k-points, light settings) to 42 s (36 k-points, spin-polarised) on 4 vCPUs (Intel Xeon), summing to 2.3 min.", "Our DFT code, r²SCAN single point (18 atoms, 324 k-points): 19 s on 16 vCPUs (Intel Xeon).", "Our DFT code, r²SCAN relaxation, 2 runs (18 atoms): 12 s (324 k-points, 4 steps) and 22 s (175 k-points, 5 steps) on 16 vCPUs.", "Our DFT code, r²SCAN single point with band energies (18 atoms, 175 k-points, bands at 78 k-points): 27 s on 16 vCPUs (Intel Xeon).", "Our DFT code, r²SCAN single point with density of states (18 atoms, 80 k-points, 640-point k-mesh for the density of states): 13 s on 16 vCPUs (AMD EPYC).", "Our DFT code, r²SCAN+SOC single point with density of states (18 atoms, 80 k-points, 640-point k-mesh for the density of states): 75 s on 16 vCPUs (AMD EPYC).", "Together these used 55 vCPU-minutes."]}}